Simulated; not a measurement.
{"formula": "K2Mn(SO4)2·2H2O", "space_group": "P-1", "property": "relaxed structure and ground state", "method": {"name": "r²SCAN", "program": "dft", "in_general": "The crystal is relaxed with density functional theory in a plane-wave PAW code, using r²SCAN, a meta-GGA functional, with spin. DFT starts from a learned potential's guess (PET-MAD or PET-OMat) where that lies near the starting structure, and from the starting structure too where the guess goes far. A few collinear magnetic orders are tried wherever a moment survives, and the relaxation keeps the starting symmetry unless such an order lowers it. All this is at 0 K, for perfectly ordered crystals, without zero-point energy, spin–orbit coupling, a Hubbard U or long-range dispersion forces."}, "caution": "Some of these results are doubtful; see the notes after them.", "structure": {"cell": {"a": 6.539, "b": 7.309, "c": 10.68, "alpha": 72.75, "beta": 74.05, "gamma": 69.92}, "sites": [["K", "2i", 0.2105, 0.2486, 0.0994], ["K", "2i", 0.2634, 0.7334, 0.4294], ["Mn", "2i", 0.2467, 0.0316, 0.7496], ["H", "2i", 0.1608, 0.4304, 0.7173], ["H", "2i", 0.2632, 0.6566, 0.8613], ["H", "2i", 0.3692, 0.6771, 0.708], ["H", "2i", 0.3653, 0.3348, 0.7924], ["S", "2i", 0.2554, 0.7748, 0.0749], ["S", "2i", 0.2683, 0.2274, 0.4141], ["O", "2i", 0.0746, 0.369, 0.3603], ["O", "2i", 0.1097, 0.8757, 0.1844], ["O", "2i", 0.1421, 0.6578, 0.0418], ["O", "2i", 0.191, 0.1066, 0.5474], ["O", "2i", 0.2348, 0.7276, 0.772], ["O", "2i", 0.2922, 0.3175, 0.7294], ["O", "2i", 0.3084, 0.9325, 0.9554], ["O", "2i", 0.3939, 0.087, 0.3231], ["O", "2i", 0.4165, 0.3329, 0.4257], ["O", "2i", 0.464, 0.6452, 0.1188]], "relaxed_in": "r²SCAN", "starting_structure": "a measured one from the Crystallography Open Database", "before_relaxation": {"space_group": "P-1", "cell": {"a": 6.574, "b": 7.332, "c": 10.7, "alpha": 72.89, "beta": 73.91, "gamma": 69.77}, "sites": [["K", "2i", 0.2094, 0.2512, 0.0997], ["K", "2i", 0.265, 0.734, 0.4267], ["Mn", "2i", 0.2475, 0.0274, 0.7495], ["H", "2i", 0.181, 0.409, 0.7205], ["H", "2i", 0.271, 0.668, 0.841], ["H", "2i", 0.335, 0.685, 0.718], ["H", "2i", 0.337, 0.327, 0.7836], ["S", "2i", 0.254, 0.7761, 0.0755], ["S", "2i", 0.2665, 0.2269, 0.4162], ["O", "2i", 0.0743, 0.3671, 0.363], ["O", "2i", 0.1087, 0.8808, 0.1824], ["O", "2i", 0.1417, 0.6583, 0.0441], ["O", "2i", 0.1894, 0.1053, 0.5476], ["O", "2i", 0.238, 0.7229, 0.7717], ["O", "2i", 0.2877, 0.3141, 0.7306], ["O", "2i", 0.3091, 0.9291, 0.9554], ["O", "2i", 0.3931, 0.089, 0.3244], ["O", "2i", 0.412, 0.3316, 0.4296], ["O", "2i", 0.4595, 0.6484, 0.1208]]}}, "values": {"volume_Å3_per_atom": 11.82, "density_g_per_cm3": 2.67, "formation_energy_eV_per_atom": -1.643, "cohesive_energy_eV_per_atom": 4.2, "band_gap_eV": 3.97, "least_direct_gap_eV": 3.97, "magnetic_order": "antiferromagnetic", "net_spin_moment_μB_per_formula_unit": 0.0, "largest_atomic_spin_moment_μB": 4.25}, "measured": ["Measured at an unlisted temperature: a = 6.574 Å, b = 7.332 Å, c = 10.700 Å, α = 72.89°, β = 73.91° and γ = 69.77° (Zeitschrift für Kristallographie 217, 242, 2002; COD 8103745). The relaxed volume is 0.9% smaller. In the measured cell, the relaxed fractional coordinates put every atom but H within 0.05 Å of its measured place, and every H within 0.26 Å. A measured place of H is often rough, above all where it was found with X-rays, which hardly see H and put it too near the atom that it is bonded to."], "notes_on_the_results": {"notes": ["Relaxed K₂Mn(SO₄)₂·2H₂O: space group P-1, 38 atoms in the primitive cell, 11.82 Å³ per atom, 2.67 g/cm³", "Neighbours: K1 has 9 O at 2.73 to 2.98 Å. K2 has 8 O at 2.76 to 3.17 Å [1 more O at 3.38 Å]. Mn has 6 O at 2.15 to 2.21 Å [MnO₆ octahedron, angles 85 to 95°]. H1 and H2 have 1 O at 0.97 to 0.98 Å, and face 1 O at 1.87 to 1.91 Å (O–H···O 141 to 162°). H3 and H4 have 1 O at 0.98 to 0.99 Å, and face 1 O at 1.70 to 1.72 Å (O–H···O 162 to 170°). S1 and S2 have 4 O at 1.47 to 1.50 Å. O1, O3 and O9 have 1 S at 1.47 to 1.48 Å and 2 K at 2.76 to 2.98 Å. O2, O7 and O8 have 1 S at 1.49 to 1.50 Å, 1 Mn at 2.16 to 2.21 Å (S–O–Mn 131 to 135°) and 2 K at 2.73 to 2.94 Å. O4 has 1 S at 1.49 Å, 1 Mn at 2.17 Å (S–O–Mn 138°) and 2 K at 2.76 and 3.17 Å. O5 and O6 have 2 H at 0.97 to 0.99 Å (107 to 109° apart), 1 Mn at 2.15 to 2.19 Å and 1 K at 2.83 to 2.90 Å. O10 has 1 S at 1.48 Å and 1 K at 2.81 Å. The shortest K–S distance is 3.37 Å, K–Mn 3.91 Å and K–K 3.97 Å.", "DFT ends in this structure both from the starting structure and from a learned potential's guess.", "Formation energy: −1.643 eV per atom, from bcc K (space group Im-3m), antiferromagnetic δ-Mn (space group Im-3m, lower in r²SCAN than its usual form), H₂ molecules, orthorhombic S₈ (space group Fddd) and O₂ molecules.", "Magnetism: antiferromagnetic, with no net moment. Spins are opposed in all of the Mn–Mn pairs at 5.41 Å and in all at 5.51 Å. The spins form alternating (001) layers, 5.0 Å apart. The moments within atomic spheres, whose radii are about 0.4 of each atom's shortest bond and so grow with it, are Mn ±4.25 μB.", "This is the lowest state found from 16 collinear starts. On the structure relaxed from parallel spins, rougher runs with fewer k-points give the states these energies in meV per Mn, by the share of Mn–Mn pairs that are opposed: all at 5.41 Å, all at 5.51 Å, none at 6.54 Å and all at 7.31 Å, −3.5; all at 5.41 Å, all at 5.51 Å, all at 6.54 Å and all at 7.31 Å, −3.4; this order (all at 5.41 Å, all at 5.51 Å, none at 6.54 Å and none at 7.31 Å), −3.3; all at 5.41 Å, all at 5.51 Å, all at 6.54 Å and none at 7.31 Å, −3.3; parallel, 0. With the full k-points, and relaxed only where that promised a gain, this state lies 3.3 meV per Mn below parallel spins. Relaxing this order promised next to no gain, so its structure is the one to which the parallel start relaxed. The order that is lowest in the list has no final run to set against this one, so the pattern of the opposed spins is in doubt. The list leaves out further states, from −1.9 up.", "Band gap (r²SCAN): 3.97 eV, direct, at the zone-boundary point k = (0.5, 0.5, 0). The conduction bands are as low at the zone-boundary point k = (0.5, 0.5, 0.5), to within 0.01 eV. Here k is in the reciprocal axes of the conventional cell."], "on_the_method": {"caveats": ["Relaxing this order promised next to no gain, so its structure is the one to which the parallel start relaxed. The order that is lowest in the list has no final run to set against this one, so the pattern of the opposed spins is in doubt."]}}, "run_times": {"this_calculation": ["The learned potential PET-OMat, first guess at the structure, which DFT may not use (38 atoms): 15 s on 4 vCPUs (Intel Xeon).", "r²SCAN single point, 26 runs (spin-polarised): from 6 s (38 atoms, 18 k-points, light settings) to 49 s (38 atoms, 90 k-points) on 16 vCPUs, summing to 6.8 min.", "r²SCAN relaxation, 2 runs (38 atoms, 18 k-points, spin-polarised, 7 steps): 20 to 22 s each on 16 vCPUs (AMD EPYC).", "r²SCAN single point with band energies, 2 runs (38 atoms, 90 k-points, spin-polarised): 73 s (bands at 53 k-points) and 1.9 min (bands at 115 k-points) on 16 vCPUs (AMD EPYC).", "Together these used 2.8 vCPU-hours."]}}